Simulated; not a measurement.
{"formula": "NbSe3", "space_group": "P2_1/m", "property": "relaxed structure and ground state", "method": {"name": "revPBE", "program": "dft", "in_general": "The crystal is relaxed with density functional theory in a plane-wave PAW code, using revPBE, a GGA functional, with spin. DFT starts from a learned potential's guess (PET-MAD or PET-OMat) where that lies near the starting structure, and from the starting structure too where the guess goes far. A few collinear magnetic orders are tried wherever a moment survives, and the relaxation keeps the starting symmetry unless such an order lowers it. All this is at 0 K, for perfectly ordered crystals, without zero-point energy, spin–orbit coupling, a Hubbard U or long-range dispersion forces."}, "caution": "Some of these results are doubtful; see the notes after them.", "structure": {"cell": {"a": 13.276, "b": 3.529, "c": 17, "beta": 117.48}, "sites": [["Nb", "2e", 0.0027, 0.25, 0.3831], ["Nb", "2e", 0.3831, 0.25, 0.0416], ["Nb", "2e", 0.3426, 0.25, 0.7085], ["Se", "2e", 0.1084, 0.25, 0.5678], ["Se", "2e", 0.4848, 0.25, 0.224], ["Se", "2e", 0.4482, 0.25, 0.9071], ["Se", "2e", 0.6597, 0.25, 0.4083], ["Se", "2e", 0.8296, 0.25, 0.5835], ["Se", "2e", 0.7776, 0.25, 0.2506], ["Se", "2e", 0.7692, 0.25, 0.069], ["Se", "2e", 0.7393, 0.25, 0.919], ["Se", "2e", 0.995, 0.25, 0.7341]], "relaxed_in": "revPBE", "starting_structure": "a measured one from the Crystallography Open Database", "before_relaxation": {"space_group": "P2_1/m", "cell": {"a": 10.009, "b": 3.48, "c": 15.497, "beta": 108.04}, "sites": [["Nb", "2e", 0.0347, 0.25, 0.3815], ["Nb", "2e", 0.3329, 0.25, 0.0387], ["Nb", "2e", 0.3897, 0.25, 0.7059], ["Se", "2e", 0.1244, 0.25, 0.5665], ["Se", "2e", 0.4029, 0.25, 0.2241], ["Se", "2e", 0.4613, 0.25, 0.9054], ["Se", "2e", 0.5775, 0.25, 0.4131], ["Se", "2e", 0.7533, 0.25, 0.5877], ["Se", "2e", 0.7785, 0.25, 0.2512], ["Se", "2e", 0.8312, 0.25, 0.0755], ["Se", "2e", 0.842, 0.25, 0.9246], ["Se", "2e", 0.9355, 0.25, 0.739]]}}, "values": {"volume_Å3_per_atom": 29.44, "density_g_per_cm3": 4.65, "formation_energy_eV_per_atom": -0.621, "band_gap_eV": 0.0, "magnetic_order": "none"}, "measured": ["The calculation began from the structure of COD 1009037 (Hodeau et al., Journal of Physics C Solid State Physics, 1978, doi:10.1088/0022-3719/11/20/009)."], "notes_on_the_results": {"notes": ["Relaxed NbSe₃: space group P2_1/m, 24 atoms in the primitive cell, 29.44 Å³ per atom, 4.65 g/cm³", "Neighbours: Nb1 and Nb2 have 8 Se at 2.66 to 2.79 Å. Nb3 has 8 Se at 2.65 to 3.00 Å. Se1 and Se3 have 4 Nb at 2.66 to 3.00 Å. Se2 and Se6 have 3 Nb at 2.68 to 2.79 Å and 1 Se at 2.91 to 3.04 Å. Se4 and Se5 have 2 Nb at 2.65 to 2.69 Å and 2 Se at 2.49 to 2.91 Å. Se7 has 2 Se at 2.39 and 3.04 Å and 2 Nb at 2.69 Å. Se8 and Se9 have 1 Se at 2.39 to 2.49 Å and 2 Nb at 2.67 to 2.68 Å. The shortest Nb–Nb distance is 3.53 Å.", "The strongest bonds, judged by their lengths, form layers, and the shortest contact between those is Se–Se at 5.59 Å.", "DFT ends in this structure both from the starting structure and from a learned potential's guess.", "Formation energy: −0.621 eV per atom, from bcc Nb (space group Im-3m) and trigonal Se (space group P3_121).", "Magnetism: no moments. No lower state came from starting with parallel spins.", "Band gap (revPBE): none, so it is a metal. The density of states at the Fermi level, averaged over about 0.1 eV, is 0.17 per eV per atom."], "on_the_method": {"caveats": ["Its layers, chains or molecules are all but unbound in this functional, so its volume probably depends on where the relaxation stopped."]}}, "run_times": {"this_calculation": ["The learned potential PET-MAD, first guess at the structure, which DFT may not use (24 atoms): 16 s on 4 vCPUs (AMD EPYC).", "revPBE single point, 2 runs (24 atoms, 24 k-points, spin-polarised): 26 to 34 s each on 4 vCPUs (AMD EPYC).", "revPBE single point, 3 runs (24 atoms, 54 k-points, light settings): from 16 s to 25 s (spin-polarised) on 16 vCPUs (AMD EPYC), summing to 58 s.", "revPBE relaxation, 6 runs (24 atoms): from 13 s (24 k-points, 5 steps) to 2.4 min (64 k-points, 14 steps) on 16 vCPUs (AMD EPYC), summing to 7.1 min.", "revPBE single point with band energies (24 atoms, 72 k-points, bands at 127 k-points): 35 s on 16 vCPUs (AMD EPYC).", "Together these used 2.4 vCPU-hours."]}}